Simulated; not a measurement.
{"formula": "CsKTl2Te2", "space_group": "P-3m1", "property": "effective masses", "method": {"name": "r²SCAN+rVV10 without spin–orbit coupling or phonons, as the bare bands' conductivity masses, averaged over each edge's carriers at 300 K", "program": "The DFT code and BoltzTraP2 26.3.1", "known_error": "Without spin–orbit coupling, masses in compounds of Tl, Pb, Bi, Po or At can be far off, and in our tests on two lead chalcogenides were about four times the measured ones or more."}, "notes": ["A carrier's mass is the harmonic mean over directions.", "The distance to the next band is the least at one k-point, among the states within 0.1 eV of the edge.", "Spin–orbit coupling on its heavy atoms can change the masses markedly.", "Coordinates of k are in the reciprocal axes of the conventional cell.", "The remaining notes are on the crystal's structure and ground state.", "The gap in r²SCAN+rVV10 is typically 20 to 30% too narrow, by our tests.", "With spin–orbit coupling a gap in r²SCAN+rVV10 is usually too narrow, so it needn't be nearer the real one than the gap without."], "structure": {"cell": {"a": 5.785, "c": 7.894}, "sites": [["Cs", "1a", 0, 0, 0], ["K", "1b", 0, 0, 0.5], ["Tl", "2d", "1/3", "2/3", 0.2972], ["Te", "2d", "1/3", "2/3", 0.7129]], "relaxed_in": "r²SCAN+rVV10", "starting_structure": "a calculated one from the Alexandria database"}, "values": {"electron_mass_mₑ": 0.46, "electron_masses_by_direction_mₑ": {"in the ab plane": 0.36, "along c": 1.0}, "electron_density_of_states_mass_mₑ": 1.7, "effective_density_of_conduction_states_at_300_K_per_cm3": 5.6e+19, "conduction_bottom_at": "near k = (0.15, 0.15, 0)", "distance_to_the_next_conduction_band_eV": 0.65, "hole_mass_mₑ": 0.79, "hole_masses_by_direction_mₑ": {"in the ab plane": 0.66, "along c": 1.4}, "hole_density_of_states_mass_mₑ": 2.0, "effective_density_of_valence_states_at_300_K_per_cm3": 7.2e+19, "valence_top_at": "near k = (0.36, 0.28, 0.5)", "distance_to_the_next_valence_band_eV": 0.0}, "ground_state": {"method": "r²SCAN+rVV10", "program": "dft", "energy_above_hull_meV_per_atom": 22, "magnetic_order": "none"}, "run_times": {"this_property": ["r²SCAN+rVV10 single point with band energies, 2 runs (6 atoms, 48 k-points): 4 s (bands at 1 k-point) and 7 s (bands at 38 k-points) on 4 vCPUs (Intel Xeon).", "r²SCAN+rVV10 single point with band energies, 5 runs (6 atoms, 48 k-points): from 8 s (bands at 257 k-points) to 13 s (bands at 236 k-points) on 16 vCPUs (Intel Xeon), summing to 51 s.", "BoltzTraP2, band interpolation and Boltzmann transport (6 atoms, 5 bands, 723 irreducible k-points): 31 s on 4 vCPUs (Intel Xeon).", "Together these used 16 vCPU-minutes."]}}